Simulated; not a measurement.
{"formula": "Ba2LaInSe4", "space_group": "P2/m", "property": "surface energy and band edges", "of": {"face": "(1 0 -1)", "termination": "half a plane of BaIn, with Se at 0.19 Å beneath it as cut"}, "method": {"name": "r²SCAN+rVV10 on a slab, with HSE06 for the band edges that are marked so", "program": "dft", "known_error": "In our tests on ten faces, ionisation energies were on average 0.4 eV off in HSE06 and 0.8 in r²SCAN, and up to 1.1 and 1.7 too low (MgO), and seven faces' affinities 0.3 and 0.4 eV off on average, and up to 0.9 and 1.2; the surface energy is untested."}, "notes": ["The cut leaves half of one plane on each side, and a face that ends in a whole plane can have very different values.", "The cut breaks 12.1 Ba–Se (3.20 to 3.39 Å) and 7.2 In–Se (3.20 to 3.24 Å) bonds per nm², for the two new faces together.", "The slab is bare and stoichiometric. A learned potential (PET-OMat) chose its cut and starting positions, from which r²SCAN+rVV10 relaxed it, with its middle held. A reconstruction may have been missed."], "caution": "Some of these results are doubtful; see the notes after them.", "structure": {"cell": {"a": 7.658, "b": 4.544, "c": 8.048, "beta": 108.99}, "sites": [["Ba", "1a", 0, 0, 0], ["Ba", "1f", 0, 0.5, 0.5], ["La", "1e", 0.5, 0.5, 0], ["In", "1g", 0.5, 0, 0.5], ["Se", "2m", 0.2703, 0, 0.7685], ["Se", "2n", 0.264, 0.5, 0.2341]], "relaxed_in": "r²SCAN+rVV10", "starting_structure": "a calculated one from the Alexandria database", "slab": {"atoms": 48, "thickness_A": 19.2, "surface_cell": {"a": 9.09, "b": 9.13, "gamma": 90.0}}}, "values": {"surface_energy_J_per_m2": 0.6, "ionisation_energy_eV": 3.46, "electron_affinity_eV": 3.24, "ionisation_energy_hse06_eV": 3.59, "electron_affinity_hse06_eV": 3.07, "gap_at_face_eV": 0.22, "tensile_surface_stress_averaged_over_directions_N_per_m": 1.0, "outer_atoms_move_out_from_slab_middle_A": {"Ba": 0.27, "In": -0.37}}, "ground_state": {"method": "r²SCAN+rVV10", "program": "dft", "energy_above_hull_meV_per_atom": 115, "magnetic_order": "none"}, "notes_on_the_results": {"notes": ["Another cut of this face, which the learned potential puts about as low or lower, wasn't calculated to the end or failed a check.", "The remaining notes are on the crystal's structure and ground state.", "In r²SCAN+rVV10, a gap as narrow as this crystal's is often half the real one, or less."]}, "run_times": {"this_property": ["The learned potential PET-OMat, first guess at the structure, which DFT may not use (8 atoms): 8 s on 4 vCPUs (Intel Xeon).", "The learned potential PET-OMat, screening and relaxations of candidate slabs, 3 runs (at most 128 atoms): from 57 s (1 face) to 5.5 min (13 faces) on 16 vCPUs (AMD EPYC), summing to 7.8 min.", "r²SCAN+rVV10 relaxation in a fixed cell, 6 runs (9 k-points, cell with vacuum): from 32 s (32 atoms, 6 steps) to 53 s (48 atoms, 6 steps) on 16 vCPUs, summing to 4.0 min.", "r²SCAN+rVV10 single point, 14 runs: from 8 s (16 atoms, 80 k-points) to 1.8 min (48 atoms, 16 k-points, cell with vacuum) on 16 vCPUs, summing to 9.0 min.", "r²SCAN+rVV10 single point, 2 runs (8 atoms): 19 s (176 k-points) and 27 s (168 k-points) on 4 vCPUs.", "r²SCAN+rVV10 single point with band energies, 3 runs (48 atoms, 16 k-points, cell with vacuum): from 73 s (bands at 17 k-points) to 1.8 min (bands at 14 k-points) on 16 vCPUs, summing to 4.5 min.", "r²SCAN+rVV10 single point with band energies, 2 runs (8 atoms, bands at 1 k-point): 8 s (80 k-points) and 18 s (54 k-points) on 4 vCPUs.", "HSE06 single point with band energies (8 atoms, 54 k-points, bands at 3 k-points): 40 s on 16 vCPUs (Intel Xeon).", "HSE06 single point, 3 runs (32 atoms, cell with vacuum): from 61 s (4 k-points) to 3.5 min (6 k-points) on 16 vCPUs, summing to 6.5 min.", "Together these used 8.8 vCPU-hours.", "These runs were for 4 cuts of its faces together."]}}